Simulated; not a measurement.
{"formula": "MnInO3", "space_group": "P6_3cm", "property": "band gap and magnetic moments under pressure", "method": {"name": "r²SCAN+U (U = 1.7 eV on Mn), from cells of slightly less and more volume with the shape and atoms relaxed, at 0 K", "program": "dft", "known_error": "In our tests of r²SCAN on nine mostly stiff crystals without moments, the gap's dE/d ln V was on average 1.0 eV from the measured one and its dE/dP 7 meV per GPa, though a soft crystal's error per GPa can be many times that, and those tests say nothing of a magnet's slopes."}, "notes": ["The remaining notes are on the crystal's structure and ground state.", "In our tests on oxides, the gap in r²SCAN with a U missed measured ones by 0.5 eV on average, and was about as often too wide as too narrow.", "r²SCAN+U can choose the wrong magnetic order, or give one to a crystal that really has none."], "caution": "The crystal's structure or ground state is in some doubt; see the notes after the results.", "structure": {"cell": {"a": 5.912, "c": 11.479}, "sites": [["Mn", "6c", 0.3347, 0, 0], ["In", "2a", 0, 0, 0.2281], ["In", "4b", "1/3", "2/3", 0.2633], ["O", "2a", 0, 0, 0.0259], ["O", "4b", "1/3", "2/3", 0.4832], ["O", "6c", 0.3098, 0, 0.8348], ["O", "6c", 0.3589, 0, 0.1646]], "relaxed_in": "r²SCAN+U (U = 1.7 eV on Mn)", "starting_structure": "a calculated one from the Materials Project"}, "values": {"gap_slope_with_pressure_meV_per_GPa": 7.6, "gap_slope_with_log_volume_eV": -1.39, "least_direct_gap_slope_with_log_volume_eV": -1.39, "log_moment_slope_with_log_volume": 0.33, "hydrostatic_bulk_modulus_GPa": 184}, "ground_state": {"method": "r²SCAN+U", "program": "dft", "energy_above_hull_meV_per_atom": 0, "band_gap_eV": 1.18, "magnetic_order": "ferrimagnetic", "kind_of_order_is_decided_in_this_method": false}, "notes_on_the_results": {"notes": ["With 2% less and more volume (steps of 0.02 in ln V), and the shape and atoms relaxed, in the same magnetic order, the pressure changes by +3.84 and −3.52 GPa, which is a bulk modulus of 184 GPa. Each 1% of volume changes a by 0.37% and c by 0.26%.", "The r²SCAN+U gap changes by +28 meV when squeezed and by −28 meV when stretched, so dE/d ln V is −1.39 eV and dE/dP is 7.6 meV per GPa.", "The gap stays direct, so the least direct gap has nearly the same slope.", "The integral of the spin density's size, which is 0.81 μB per atom, changes by −0.64% when squeezed and by +0.67% when stretched, so d ln m/d ln V is 0.33. The net moment doesn't change.", "The remaining notes are on the crystal's structure and ground state.", "The magnetic order is undecided, since the lowest states are too close to rank with confidence."]}, "run_times": {"this_property": ["r²SCAN+U relaxation in a fixed cell, 6 runs (30 atoms, 120 k-points, spin-polarised): from 70 s (3 steps) to 2.2 min (4 steps) on 16 vCPUs (AMD EPYC), summing to 10 min.", "r²SCAN+U single point with band energies, 3 runs (30 atoms, 120 k-points, bands at 52 k-points, spin-polarised): 47 to 66 s each on 16 vCPUs (AMD EPYC), summing to 2.9 min.", "Together these used 3.4 vCPU-hours."]}}